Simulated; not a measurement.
{"formula": "Zr4SnGeC2", "space_group": "P-6m2", "property": "optical response and colour of a metal", "method": {"name": "r²SCAN", "program": "dft", "known_error": "In our tests on 21 metals, its reflectance near 633 nm missed the measured one by 4 percentage points in the median, but by 19 to 28 in copper, TiN and AuAl₂, and in an earlier test by 38 in VN."}, "notes": ["The spectrum is that of independent particles, without local fields or spin–orbit coupling. The free electrons' damping isn't calculated, but taken as 0.1 eV. The transitions between bands are smeared by 0.1 eV, and their lifetimes, which would smooth peaks and dips, are left out.", "A reflectance is a flat surface's at normal incidence, and the colour is that of its mirror reflection in daylight. They and ε are means over polarisations. The film is free-standing and has that mean ε, and the sunlight is AM1.5G. The sphere is far smaller than the wavelength, and a value for a range is a mean over photon energy.", "The lowest plasmon is taken as the first energy at which ε₁ rises through zero with an ε₂ under 2, or under 5 if that zero is sharp. The strongest peak of energy loss can lie far higher. Over 8 eV ε₁ often grazes zero, so the plasmon can be many eV wide, and another zero could have counted. Its energy hasn't been tested against measurement."], "structure": {"cell": {"a": 3.362, "c": 14.15}, "sites": [["Zr", "2g", 0, 0, 0.3492], ["Zr", "2h", "1/3", "2/3", 0.1711], ["Sn", "1a", 0, 0, 0], ["Ge", "1d", "1/3", "2/3", 0.5], ["C", "2i", "2/3", "1/3", 0.2599]], "relaxed_in": "r²SCAN", "starting_structure": "a calculated one from the Open Quantum Materials Database"}, "values": {"unscreened_plasma_energy_of_free_electrons_eV": 4.1, "least_unscreened_plasma_energy_over_polarisations_eV": 1.99, "polarisation_of_plasmon_and_onset": "across c", "lowest_plasmon_eV": 17.64, "interband_onset_eV": null, "reflectance_percent": {"450 nm": 49, "550 nm": 49, "633 nm": 50, "650 nm": 50}, "permittivity_at_633_nm": {"ε1": 3.5, "ε2": 18}, "interband_ε2": {"0.5 eV": 50, "0.75 eV": 27, "1 eV": 23, "1.25 eV": 21, "1.5 eV": 21, "2 eV": 18, "3 eV": 14, "5 eV": 9.6}, "colour_CIELAB": {"L*": 76, "a*": 0, "b*": 0, "C*": 0}, "sunlight_absorbed_by_an_opaque_piece_percent": 46, "daylight_through_a_10_nm_film_percent": 25, "width_of_hyperbolic_range_eV": 0.0, "absorption_of_a_small_sphere_in_water_um2_per_um3": {"400 to 700 nm": 14, "700 to 1350 nm": 6.4}, "mean_interband_ε2_from_800_to_2500_nm": 26}, "ground_state": {"method": "r²SCAN", "program": "dft", "energy_above_hull_meV_per_atom": 41, "magnetic_order": "none"}, "notes_on_the_results": {"notes": ["The free electrons' plasma energy is 4.10 eV (4.8 across c and 2.0 along c). The plasmon is given for light polarised across c, where the crystal conducts best. That polarisation's ε₁ first rises through zero at 1.28 eV, but with an ε₂ of 25 that is too damped to count as a plasmon. The lowest zero that is sharp, or has little loss, is the plasmon at 17.64 eV.", "For light polarised across c, the ε₂ of the transitions between bands is already over 1 at 0.3 eV, the lowest energy that is looked at, so no onset is given. A clear window, in which it stays under 1 just above the plasmon, is looked for only where the plasmon lies under 5 eV.", "At 633 nm, by axis, ε is −0.03 + 20i across c and 11 + 14i along c. Depending on the polarisation, it reflects 54% across c and 43% along c, a contrast of 11 points.", "The absorption of a small sphere of it in water has no strong, clear peak between 0.5 and 5 eV, but rises to 52 μm² per μm³ by 5 eV. The sphere's plasmon needs ε₁ near −3.5 and a small ε₂.", "From 3.77 eV to 5.99 eV, ε₁ is negative for one polarisation and positive for another, and that is the widest of several such stretches. But to count as hyperbolic it has to be larger in size than ε₂ in both, and no such range is 0.05 eV wide. Within that stretch it comes nearest at 4.24 eV, where ε is −2.1 + 10i across c and 4.5 + 13i along c."]}, "run_times": {"this_property": ["r²SCAN single point with independent-particle optics (8 atoms, 507 k-points, 105 bands, k·p interpolation between the k-points): 57 s on 4 vCPUs (AMD EPYC)."]}}